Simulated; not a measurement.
{"formula": "LiNb2O4", "space_group": "Pnnm", "property": "orbital make-up of the electronic states", "method": {"name": "r²SCAN, with Löwdin's projections of the states", "program": "our DFT code", "known_error": "In our tests on 61 crystals, our DFT code and VASP agreed within 0.05 eV on a centre and 1 point on a share nine times in ten, but another choice of orbitals often changes a share by 10 to 60% of itself, and typically moves a centre by 0.1 eV, or by 0.3 for an early metal's d and 0.7 for a metal's p."}, "notes": ["Our DFT code projects the states on free atoms' orbitals, made orthogonal by Löwdin's method, and our own script averages over energy, so counts and shares are approximate.", "A shell's centre is the mean energy of the middle 80% of its filled states, over all its element's atoms, and its marks are the means around their 10% and 90% points. Its count includes its share of the bonds, so a formally empty shell has one too.", "What a shell has below the lowest energy that is counted, as in the 2s bands of N, O and F, is left out, so its count can be short.", "Energies are from the Fermi level, and states are counted down to −12 eV. A shell may have gaps between its marks, so its centre is a mean and needn't be a level. Weight in a distant band can pull a mark far out, and the centre too.", "Densities of states are of both spins, and are converged to about 5%, except beside narrow peaks and in dips. Those at the Fermi level are averaged over about 0.1 eV, so beside a steep edge they take in its tail.", "The rest of the states lies in shells that aren't named, such as most elements' outer s, or in no orbital, as between the atoms. Most metals' empty p shells aren't projected on, so their neighbours' counts and shares take in part of that weight.", "The remaining notes are on the crystal's structure and ground state.", "Without a U, r²SCAN can turn an insulating oxide or halide with moments into a metal.", "r²SCAN can give a metal moments that are too large, or that the real one lacks, and can choose the wrong order."], "caution": "The crystal's structure or ground state is in some doubt; see the notes after the results.", "structure": {"cell": {"a": 5.101, "b": 10.465, "c": 2.933}, "sites": [["Li", "2a", 0, 0, 0], ["Nb", "4g", 0.3546, 0.2434, 0], ["O", "4g", 0.3018, 0.8628, 0], ["O", "4g", 0.329, 0.6286, 0]], "relaxed_in": "r²SCAN", "starting_structure": "a calculated one from the Materials Project"}, "values": {"filled_shells": {"Nb 4d": {"electrons_per_atom": 3.1, "centre_eV": -3.56, "lower_mark_eV": -6.7, "upper_mark_eV": -0.2}, "O 2p": {"electrons_per_atom": 4.9, "centre_eV": -4.67, "lower_mark_eV": -6.5, "upper_mark_eV": -3.0}}, "states_at_the_fermi_level_per_eV_per_atom": 0.46, "mean_states_per_eV_per_atom_in_ranges_from_the_fermi_level": {"−1.5 to 0 eV": 0.29, "−0.3 to 0 eV": 0.74, "0 to 0.3 eV": 0.23, "0 to 1.5 eV": 0.096}, "shares_at_the_fermi_level_percent": {"Nb 4d": 76, "O 2p": 19, "the rest": 4}, "states_at_the_fermi_level_per_eV_per_atom_of_its_element": {"Nb 4d": 1.23, "O 2p": 0.16}}, "ground_state": {"method": "r²SCAN", "program": "our DFT code", "energy_above_hull_meV_per_atom": 103, "magnetic_order": "ferromagnetic", "kind_of_order_is_decided_in_this_method": false}, "notes_on_the_results": {"notes": ["Within 1.5 eV of the Fermi level the density of states, per eV and atom and averaged over about 0.1 eV, is highest (0.87) at −0.30 eV. It stays above half of that from −0.53 to +0.03 eV. Unaveraged, it is under 0.002, as in a gap or a very light band, from about −2.52 to −0.72 eV.", "The remaining notes are on the crystal's structure and ground state.", "The magnetic order is undecided, since a rougher run with opposed spins, which are slight within the atomic spheres, ended near or below parallel spins and wasn't followed up."]}, "run_times": {"this_property": ["Our DFT code, r²SCAN single point with density of states, 2 runs (14 atoms, 2,002-point k-mesh for the density of states, spin-polarised): 59 s (336 k-points) and 93 s (990 k-points) on 16 vCPUs (AMD EPYC)."]}}